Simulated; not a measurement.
{"formula": "Cu3Mn(PO4)4", "space_group": "Pm", "property": "magnetic ground state among collinear orders", "method": {"name": "r²SCAN+U (U = 3 eV on Cu and 1.7 eV on Mn)", "program": "dft", "known_error": "On oxides and halides with a U in our tests, it told rightly whether a magnet has a net moment or is an antiferromagnet in 158 of 184, missed measured ordered moments by 0.3 μB on average, and gave an order to 10 of 11 that really have none. Its competing phases and elements may have used one too. Put on one zero, their energies agreed within 0.13 meV per atom in nine of ten, but about one magnetic run in fifty ended in another state."}, "notes": ["The moments are spins alone, and a site's is that within a sphere whose radius is about 0.4 of its atom's shortest bond.", "A label such as Cu1 counts that element's sites, in the structure's order.", "In our tests on ten oxides and oxychlorides of divalent Cu, the gap in r²SCAN with a U missed measured ones by 0.4 eV on average, and was from 1.0 too narrow to 0.4 too wide.", "Where Cu is beyond divalent, the gap and the moments can be false: r²SCAN with a U gave both to LaCuO₃, whose films are paramagnetic metals (Wang et al., arXiv:2504.07369, 2025)."], "caution": "Some of these results are doubtful; see the notes after them.", "values": {"magnetic_order": "ferromagnetic", "kind_of_order_is_decided_in_this_method": false, "net_moment_μB_per_formula_unit": 4.0, "magnetisation_T": 0.16, "site_moments_μB": {"Cu1": 0.08, "Cu2": 0.43, "Cu3": 0.09, "Mn": 3.19, "O10": -0.03, "O12": -0.06}, "list_of_orders": [{"order": "parallel spins", "energy_meV_per_magnetic_atom": 0}, {"order": "spins opposed in none of the Cu2–Mn pairs at 3.77 Å, all at 4.29 Å and none at 9.67 Å", "energy_meV_per_magnetic_atom": 1.4}, {"order": "spins opposed in none of the Cu2–Mn pairs at 3.77 Å, none at 4.29 Å and all at 9.67 Å", "energy_meV_per_magnetic_atom": 1.4}, {"order": "spins opposed in none of the Cu2–Mn pairs at 3.77 Å, all at 4.29 Å and all at 9.67 Å", "energy_meV_per_magnetic_atom": 1.7}, {"order": "spins opposed in all of the Cu2–Mn pairs at 3.77 Å, all at 4.29 Å and all at 9.67 Å", "energy_meV_per_magnetic_atom": 25}]}, "structure": {"cell": {"a": 5.023, "b": 5.945, "c": 9.865, "beta": 91.92}, "sites": [["Cu", "1a", 0, 0, 0], ["Cu", "1a", 0.2429, 0, 0.4948], ["Cu", "1b", 0.5039, 0.5, 0.8784], ["Mn", "1b", 0.8186, 0.5, 0.3945], ["P", "1a", 0.4291, 0, 0.8014], ["P", "1a", 0.8093, 0, 0.2914], ["P", "1b", 0.3192, 0.5, 0.5781], ["P", "1b", 0.9481, 0.5, 0.0798], ["O", "1a", 0.111, 0, 0.319], ["O", "1a", 0.1305, 0, 0.8279], ["O", "1a", 0.4608, 0, 0.6474], ["O", "1a", 0.7647, 0, 0.1367], ["O", "1b", 0.2749, 0.5, 0.7306], ["O", "1b", 0.6159, 0.5, 0.5535], ["O", "1b", 0.6453, 0.5, 0.0532], ["O", "1b", 1.0023, 0.5, 0.2341], ["O", "2c", 0.0893, 0.3004, 0.0137], ["O", "2c", 0.157, 0.3075, 0.507], ["O", "2c", 0.5822, 0.1988, 0.8672], ["O", "2c", 0.6717, 0.2047, 0.3557]], "relaxed_in": "r²SCAN+U (U = 3 eV on Cu and 1.7 eV on Mn)", "starting_structure": "a calculated one from the Alexandria database"}, "ground_state": {"method": "r²SCAN+U", "program": "dft", "energy_above_hull_meV_per_atom": 123}, "notes_on_the_results": {"notes": ["By their coarse meshes of k-points, the list's energies can be several meV off.", "The magnetic order is undecided, since the lowest states are too close to rank with confidence. The values are for one of them.", "This is the lowest state found from 14 collinear starts. The list's distances and energies, per magnetic atom, are from rougher runs with fewer k-points, on the structure relaxed from parallel spins. The list leaves out further states, from +16.5 up. The atoms that count as magnetic here are 1/3 of the Cu and all of the Mn.", "The electrons with a U may settle in several states, and this is the lowest that a search found in this cell."]}}